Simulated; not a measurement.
{"formula": "Zr2Al", "space_group": "I4/mcm", "property": "plasma frequency and Fermi velocity", "method": {"name": "r²SCAN", "program": "The DFT code and BoltzTraP2 26.3.1", "known_error": "In our tests on 28 metals, its plasma frequencies missed the measured ones by 13% in the median and were mostly too high, most of all in the magnets Fe and FeSn, at 1.7 and 2.6 times the measured."}, "notes": ["BoltzTraP2 interpolated the bands from 2728 irreducible k-points. The sums over the Fermi surface are at 300 K, without spin–orbit coupling. The plasma frequency is Drude's, unscreened. All electrons are taken to have one mean free path λ, which isn't calculated. Correlations that make electrons heavier are left out.", "The remaining notes are on the crystal's structure and ground state.", "A real form can lie above another if it is made at high pressure or temperature. DFT can also misrank two forms, as r²SCAN puts rutile above anatase, and hcp Co above bcc."], "caution": "The crystal's structure or ground state is in some doubt; see the notes after the results.", "structure": {"cell": {"a": 6.826, "c": 5.415}, "sites": [["Zr", "8h", 0.1515, 0.6515, 0], ["Al", "4a", 0, 0, 0.25]], "relaxed_in": "r²SCAN", "starting_structure": "a calculated one from the Materials Project"}, "values": {"plasma_frequency_eV": 3.75, "rms_fermi_velocity_1e5_m_per_s": 3.52, "resistivity_times_mean_free_path_1e-16_ohm_m2": 13.1, "lowest_plasma_frequency_eV": 3.37, "highest_plasma_frequency_eV": 4.41, "resistivity_times_mean_free_path_along_best_axis_1e-16_ohm_m2": 9.8, "resistivity_times_mean_free_path_along_worst_axis_1e-16_ohm_m2": 15.7}, "ground_state": {"method": "r²SCAN", "program": "dft", "energy_above_hull_meV_per_atom": 47, "magnetic_order": "none"}, "notes_on_the_results": {"notes": ["The plasma frequency is 3.37 eV in the ab plane and 4.41 along c, with a root mean square of 3.75. On their own k-mesh, these sums have 0.91 states per eV and atom at the Fermi level.", "The resistivity times λ is 15.7 × 10⁻¹⁶ Ω m² in the ab plane and 9.80 along c, with a harmonic mean of 13.1.", "The remaining notes are on the crystal's structure and ground state.", "Another structure of this formula, one from the Materials Project in space group P6_3/mmc, lies 36 meV per atom below the crystal."]}, "run_times": {"this_property": ["r²SCAN single point with band energies, 2 runs (6 atoms, 320 k-points): 8 s (bands at 75 k-points) and 11 s (bands at 163 k-points) on 4 vCPUs (AMD EPYC).", "r²SCAN single point with band energies, 7 runs (6 atoms, 320 k-points): from 6 s (bands at 320 k-points) to 21 s (bands at 2,728 k-points) on 16 vCPUs (AMD EPYC), summing to 69 s.", "BoltzTraP2, band interpolation and Boltzmann transport, 5 runs (6 atoms, 7 bands): from 4 s (75 irreducible k-points) to 62 s (2,728 irreducible k-points) on 4 vCPUs (AMD EPYC), summing to 91 s.", "Together these used 26 vCPU-minutes."]}}